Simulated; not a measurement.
{"title": "A matched pair for the selective deposition of Mo: MoO₂Cl₂, with HCOOH as the inhibitor, on Mo(110) and on Si₃N₄", "precursor": "MoO₂Cl₂ [dichlorodioxomolybdenum]", "inhibitor": "HCOOH [formic acid]", "co-reactant": "H₂ [hydrogen]", "series": ["Selective deposition: MoO₂Cl₂ [dichlorodioxomolybdenum], after each inhibitor, on two surfaces. The first is bare Mo(110), and the second is amorphous Si₃N₄ with 4.3 NH₂ and 4.3 NH per nm²"], "method": "Plane-wave PAW DFT, on periodic slabs. Learned potentials quenched any glass and proposed the poses and paths, and r²SCAN+rVV10 refined the lowest, so it gives the structures, bond lengths and charges. The other functionals' energies are single points on those structures, with hybrids only where the slab has a gap. A lower pose or path may exist, and only a few sorts of first reaction were searched. On a layer those were up to three sorts at what is left of the surface, and one attack on the inhibitor.", "known_errors": "Such calculations failed our test of whether they predict a measured selectivity. A kinetic rule, which we fixed beforehand, turned their energies into a call of growth on one surface, on the other, or with no selectivity. It was right for 22 of 50 published cases (44%), where always saying “no selectivity” is right for 25. Of the 25 selective cases it got 6 and had 3 backwards, and it called 9 of the other 25 selective. Where all the functionals agreed it was right for 19 of 38. On 24 further cases it got 11, as does that same guess. This tests the slabs, the energies and that rule together, and says nothing of any one energy's accuracy. The simpler comparisons of rates that are given here weren't tested themselves, and neither they nor the methods' agreement should be read as a forecast of whether or where a film grows. Each surface is one small, ideal patch, which is taken to stay as it is. A rate is that of the most reactive site that was found, however scarce, so a face with few such sites can seem as reactive as one with many. Steps, grain boundaries, dirt, later reactions, the precursor's decomposition in the gas and the growth of nuclei are left out, so a ratio of first steps' rates isn't a film's selectivity. This method's transition states missed our check against measurements: r²SCAN+rVV10 put 18 of 19, mostly of small molecules on silicon and metals, lower against the gas than experiments do, and was off by 0.38 eV on average (76% of their mean size, or 3.7 decades in a rate at 250 °C), and rev-vdW-DF2 by 0.30 eV (59%). A second check judged r²SCAN+rVV10's mean errors by pass marks that we fixed beforehand. Its measurements are mostly of small molecules, and its desorptions mostly of weakly bound ones, near 200 K. The 55 free-energy barriers to desorption from metals were 22% off, mostly too high, which passes, but is no better than guessing one value for all (rev-vdW-DF2 was 30% off, mostly too low, and misses). Without Au and Ag r²SCAN+rVV10's error is 32%, which would miss. The 31 on bare oxides and graphite were 18% off, which passes (rev-vdW-DF2 was 29% off, and misses). The 20 prefactors of desorption were 1.5 decades off, mostly too high, which only just passes, but is no better than guessing one value for all. The 16 free-energy barriers to a first reaction on metals were 26% off, mostly too low, which misses (rev-vdW-DF2 was 26% off, mostly too low, and misses). The 14 free-energy barriers to a layer's decomposition on metals were 51% off, mostly too high, which misses, and is no better than guessing one value for all (rev-vdW-DF2 was 50% off, and misses). The worst was four times too high, in a perfect layer that left its fragments no free site, and 3 more layers gave no value. The 10 chances that a precursor reacts at a collision were 4.2 decades off, too high in 8, which misses, and is no better than guessing one value for all (rev-vdW-DF2 was 4.0 decades off, too high in 8, and misses). About half of those references are our estimates from the dose that saturates a face, whereas the calculation is for its best site. The 12 chances that H₂ or CH₄ reacts at a collision with a metal were 1.6 decades off, too high in 12, which passes (rev-vdW-DF2 was 1.0 decades off, too high in 10, and passes). The 43 full layers' densities were 27% off, which misses. On metals the outcome was right for 42 of 43 molecules that react on heating, and 18 of 27 that leave whole, which misses. Another 5 of its slowest cases hadn't ended. No rate was checked for a precursor of Mo, Ru or Hf, on a native oxide, or for any precursor on a layer. The Si₃N₄ slab isn't in its lowest form. The values here count from the slab as it was prepared, unless they say otherwise.", "definitions": "Energies are electronic ones, in eV, with no zero-point term. A binding energy, a top and a reaction energy count from the surface and the molecule apart, and are negative where they lie lower. A reaction's top is its highest saddle, or what stands in for one, and its products may lie higher still. Its barrier is that top above the whole molecule's bound state, as it's given. No barrier was searched between that state and the gas or a path's start, so the desorption barrier is taken as the binding's size. A reaction's values are those of the site where its path was followed, and its product may lie lower at another. A table of the fastest reaction's rates takes each method's own fastest at each temperature. But on a layer each reaction's way in from the gas was followed too, and gives the top where it's the harder step. A layer's loss counts from the intact layer, with any co-reactant apart. It's that of one of the better-held molecules, so a weaker one may go sooner, and the last ones later. A method that has no value for it is given r²SCAN+rVV10's in the fates. Those and the uptakes are a freshly dosed layer's, before any co-reactant. A star marks what is bound to the surface, and ·H a molecule or ligand that has taken up a hydrogen.", "rates": {"about": "Rates are by transition-state theory, from each named method's energies on r²SCAN+rVV10's structures, with a value for each temperature. The spread is the range of the methods' logarithms. rev-vdW-DF2 and optB88-vdW are close kin, so their agreement shows little. Gases are ideal, with their translation, rigid rotation, symmetry number and spin. Calculated vibrations are r²SCAN+rVV10's harmonic ones, of the whole molecule and of the surface's light atoms that it engages. A small imaginary one counts as real, and any under 50 cm⁻¹ is raised to that. Vibrations from the clean face are r²SCAN+rVV10's harmonic ones for the same sort of state without the inhibitor, so they leave out any entropy that crowding takes. Estimated vibrations come from a rule of ours, which turns a gas's rigid motions into soft vibrations and is fitted to calculated ones, so their prefactors are only typical ones. On 919 calculated states, most of them outside that fit, it misses the free energy's thermal part by 12% on average (about 13-fold in a rate at 280 °C), and by far more with bulky ligands, so it's shifted to match a like calculated state where there is one. Every site is taken to cover 0.2 nm², to match the calculated one, to ignore its neighbours and to trap each molecule that strikes it while it's empty. Desorption follows from that by detailed balance. “At once” marks a constant over kT/h, about 10¹³ s⁻¹, where this theory fails and no spread is given. A reaction's rate is how fast an unreacted site is converted for good, if that were its only reaction. A product can fall back until its by-product leaves, or until a further step uses it up, which is assumed to take a second. Only the time that a site spends unreacted is counted, so a rate can exceed that step's. A reaction with no barrier, whose product lies below the bound molecule, is taken straight from the gas, with no wait as that molecule, so its rate is an upper limit. A layer's group that leaves as a molecule counts as lost only once it's in the gas. An H atom that splits off an arriving molecule on a metal is assumed not to return. The rate includes the wait for a molecule, so it can't exceed the collisions, and methods that all reach that limit may still differ on the barrier. Tunnelling, other conformers and a weakly bound molecule's free gliding are left out, so the spread isn't the whole error. These are single steps on an ideal face, and not rates of growth.", "celsius": [250, 400, 550], "pressures_Pa": {"precursor": 10, "inhibitor": 100, "co-reactant": 100}}, "surfaces": {"Mo(110)": {"is": "bare Mo(110)", "work_function_eV": {"r²SCAN+rVV10": 4.74}}, "Si₃N₄": {"is": "amorphous Si₃N₄ with 4.3 NH₂ and 4.3 NH per nm²", "note": "This is one patch of 1.2 nm² of one glass, whose sites differ from each other and from other patches'. Its top has tetrahedra that share an edge, which may be unusually reactive.", "slab's_band_edges_from_the_vacuum_eV": {"r²SCAN+rVV10": {"highest_filled": -4.53, "lowest_empty": -0.76}, "HSE06-D3(BJ)": {"highest_filled": -5.15, "lowest_empty": -0.75}}}}, "precursor_on_the_clean_surfaces": {"Mo(110)": {"cell": "1.12 nm², 64 atoms before the gas, 3×3 k-points and 540 eV", "doubts": ["Some of these results are doubtful; see the notes after them."], "whole_molecule": {"held_by": "4 bonds between its Mo and the face's Mo, 4 bonds between its O and the face's Mo and 5 bonds between its Cl and the face's Mo", "shortest_distances_Å": {"its Mo to the face's Mo": 2.39, "its O to the face's Mo": 1.91, "its Cl to the face's Mo": 2.51}, "its_most_stretched_bond": "Mo–Cl, by 27%", "bader_charge_of_the_bound_molecule_e": -2.42, "binding_energy_eV": {"r²SCAN+rVV10": -5.06, "rev-vdW-DF2": -4.54, "optB88-vdW": -4.52, "spread": "0.54 eV (11%)"}, "vibrations": "calculated", "desorption": {"log10_prefactor_per_second_at_400_C": 17.6, "log10_rate_constant_per_second": {"r²SCAN+rVV10": [-30.1, -19.5, -12.7], "rev-vdW-DF2": [-25.1, -15.5, -9.5], "optB88-vdW": [-24.9, -15.4, -9.4], "spread": [5.2, 4.1, 3.3]}}}, "fastest_reaction_by_r²SCAN+rVV10_at_400_C": {"equation": "MoO₂Cl₂ → MoO₂Cl* + Cl*", "doubts": ["Some of these results are doubtful; see the notes after them."], "sort": "scission of its Mo–Cl bond", "bader_charge_of_the_gas's_atoms_at_its_end_e": -2.71, "reaction_energy_eV": {"r²SCAN+rVV10": -5.98, "rev-vdW-DF2": -5.35, "optB88-vdW": -5.3, "spread": "0.68 eV (11%)"}, "vibrations": "calculated", "notes_on_the_results": {"doubts": ["No barrier was found on the path to its product, so its rate is an upper limit.", "Its reaction energy is that of a lower form of the product, to which no way was calculated."]}}, "other_reactions": [{"equation": "MoO₂Cl₂ → MoOCl* + O* + Cl*, in which further bonds part too", "doubts": ["Some of these results are doubtful; see the notes after them."], "r²SCAN+rVV10": {"reaction_energy_eV": -6.15}, "notes_on_the_results": {"doubts": ["Another proposed path, which might be lower, came to nothing in DFT.", "One of its bonds parts where no saddle was located, so its saddle is that of another stage.", "Bonds other than its own changed too, and the energies include that."]}}], "notes_on_the_results": {"doubts": ["The bound molecule has a bond far longer than in the gas (Mo–Cl, by 27%), so it's only loosely called whole.", "The single point of the bound molecule has a force of 0.18 eV/Å, where the run that made its structure had 0.02. That run had no spin, and the single point has moments."]}}, "Si₃N₄": "It isn't given here."}, "inhibitor_on_the_clean_surfaces": {"Mo(110)": {"cell": "1.12 nm², 64 atoms before the gas, 3×3 k-points and 540 eV", "whole_molecule": {"held_by": "1 bond between its C and the face's Mo and 3 bonds between its O and the face's Mo", "shortest_distances_Å": {"its C to the face's Mo": 2.2, "its O to the face's Mo": 2.13}, "its_most_stretched_bond": "C–O, by 18%", "bader_charge_of_the_bound_molecule_e": -1.03, "binding_energy_eV": {"r²SCAN+rVV10": -1.94, "rev-vdW-DF2": -1.69, "optB88-vdW": -1.71, "spread": "0.25 eV (13%)"}, "vibrations": "calculated", "desorption": {"log10_prefactor_per_second_at_400_C": 17.8, "log10_rate_constant_per_second": {"r²SCAN+rVV10": [-0.1, 3.9, 6.4], "rev-vdW-DF2": [2.3, 5.8, 7.9], "optB88-vdW": [2.1, 5.6, 7.8], "spread": [2.4, 1.9, 1.5]}}}, "fastest_reaction_by_r²SCAN+rVV10_at_400_C": {"equation": "HCOOH → CHO₂* + H*, by C–H scission", "doubts": ["Some of these results are doubtful; see the notes after them."], "sort": "scission of one of its C–H bonds", "lengths_at_its_top_Å": {"C–H, parting": 1.41}, "bader_charge_of_the_gas's_atoms_at_its_end_e": -1.52, "vibrations": "calculated", "log10_prefactor_per_second_at_400_C": 13.7, "notes_on_the_results": {"doubts": ["By r²SCAN+rVV10 at 400 °C its H could return within a second, so its rate holds only if that H is carried off."]}}, "other_reactions": [{"equation": "HCOOH → O₂CH* + H*, by O–H scission", "doubts": ["Some of these results are doubtful; see the notes after them."], "notes_on_the_results": {"doubts": ["Its reaction energy is that of a lower form of the product, to which no way was calculated."]}}]}, "Si₃N₄": {"whole_molecule": {"held_by": "1 hydrogen bond between its H and the face's N and 1 hydrogen bond between its O and the face's H", "shortest_distances_Å": {"its H to the face's N": 1.51, "its O to the face's H": 1.86}, "its_most_stretched_bond": "O–H, by 10%", "bader_charge_of_the_bound_molecule_e": -0.11, "binding_energy_eV": {"r²SCAN+rVV10": -1.02, "rev-vdW-DF2": -0.95, "optB88-vdW": -1.01, "HSE06-D3(BJ)": -1.04, "ωB97M-V": -0.91, "spread": "0.13 eV (13%)"}, "vibrations": "calculated", "desorption": {"log10_prefactor_per_second_at_400_C": 17.3, "log10_rate_constant_per_second": {"r²SCAN+rVV10": [8.3, 10.3, 11.6], "rev-vdW-DF2": [9.0, 10.9, 12.0], "optB88-vdW": [8.4, 10.4, 11.6], "HSE06-D3(BJ)": [8.1, 10.2, 11.5], "ωB97M-V": [9.4, 11.2, 12.3], "spread": [1.3, 1.0, 0.8]}}}, "fastest_reaction_by_r²SCAN+rVV10_at_400_C": {"equation": "NH₂* + HCOOH → O₂CH* + NH₃", "sort": "condensation of its O–H with the face's N–H group", "lengths_at_its_top_Å": {"O–H, parting": 2.72, "H–N, forming": 1.01, "Si–O, forming": 1.72}, "reaction_energy_with_the_by_product_in_the_gas_eV": {"r²SCAN+rVV10": -0.45, "rev-vdW-DF2": -0.41, "optB88-vdW": -0.47, "HSE06-D3(BJ)": -0.42, "ωB97M-V": -0.44, "spread": "0.06 eV (13%)"}, "desorption_barrier_of_the_by_product_eV": {"r²SCAN+rVV10": 0.31, "rev-vdW-DF2": 0.27, "optB88-vdW": 0.32, "HSE06-D3(BJ)": 0.28, "ωB97M-V": 0.3, "spread": "0.05 eV (16%)"}, "vibrations": "calculated", "log10_prefactor_per_second_at_400_C": 13.6}, "other_reactions": [{"equation": "HCOOH → O₂CH* + H*, by O–H scission, opening one of the face's Si–N bonds", "doubts": ["Some of these results are doubtful; see the notes after them."], "notes_on_the_results": {"doubts": ["At 400 °C its product mostly falls back.", "Its saddle is very loose, or another motion's."]}}]}}, "inhibitor_layers": {"Mo(110)": {"form": "a layer of CHO₂ from HCOOH, held by O–Mo bonds (HCOOH → CHO₂* + ½ H₂)", "molecules_in_the_cell": 11, "molecules_per_nm2": 7.2, "height_Å": 3.8, "bonds_to_the_face": {"O–Mo": {"for_each_molecule": 2.0, "mean_Å": 2.1}}, "share_of_the_face_hidden_from_above": 0.95, "widest_opening_from_above_Å": 0.6, "widest_opening_with_one_missing_Å": 2.1, "energy_of_adding_the_first_eV": {"r²SCAN+rVV10": -2.39, "rev-vdW-DF2": -2.19, "optB88-vdW": -2.2, "spread": "0.20 eV (8%)"}, "loss_by_heat": {"equation": "CHO₂* → H* + CO₂", "doubts": ["Some of these results are doubtful; see the notes after them."], "reaction_energy_with_the_by_product_in_the_gas_eV": {"r²SCAN+rVV10": 2.0, "rev-vdW-DF2": 1.82, "optB88-vdW": 1.93, "spread": "0.18 eV (9%)"}, "vibrations": "calculated", "log10_rate_per_molecule_per_second": {"r²SCAN+rVV10": [-0.8, 2.8, 4.9], "rev-vdW-DF2": [0.6, 3.6, 5.5], "optB88-vdW": [-0.4, 2.9, 4.9], "spread": [1.4, 0.8, 0.6]}, "notes_on_the_results": {"doubts": ["A stretch of its way has no located saddle, and a higher one may lie there."]}}, "loss_by_H₂": {"equation": "CHO₂* + H₂ → HCOOH + H*", "doubts": ["Some of these results are doubtful; see the notes after them."], "reaction_energy_with_the_by_product_in_the_gas_eV": {"r²SCAN+rVV10": 1.76, "rev-vdW-DF2": 1.64, "optB88-vdW": 1.8, "spread": "0.16 eV (9%)"}, "vibrations": "calculated", "log10_rate_per_molecule_per_second": {"r²SCAN+rVV10": [-10.0, -6.8, -4.8], "rev-vdW-DF2": [-10.7, -7.4, -5.2], "optB88-vdW": [-10.8, -7.4, -5.3], "spread": [0.8, 0.6, 0.5]}, "notes_on_the_results": {"doubts": ["Its saddle is very loose, or another motion's."]}}}, "Si₃N₄": {"form": "a layer of CHO₂ from HCOOH, held by O–Si bonds, in place of some of the face's NH₂ (HCOOH + NH₂* → CHO₂* + NH₃)", "molecules_in_the_cell": 5, "molecules_per_nm2": 4.3, "height_Å": 1.8, "bonds_to_the_face": {"O–Si": {"for_each_molecule": 1.0, "mean_Å": 1.68}}, "hydrogen_bonds": {"the face's N–H to its O": {"for_each_molecule": 0.4, "mean_Å": 2.24}}, "share_of_the_face_hidden_from_above": 0.56, "widest_opening_from_above_Å": 4.6, "widest_opening_with_one_missing_Å": 4.5, "face's_protons_left_in_the_cell": {"N–H": 5}, "energy_of_adding_the_first_eV": {"r²SCAN+rVV10": -0.73, "rev-vdW-DF2": -0.67, "optB88-vdW": -0.75, "HSE06-D3(BJ)": -0.67, "ωB97M-V": -0.74, "spread": "0.08 eV (11%)"}, "loss_by_heat": {"equation": "CHO₂* + H* → HCOOH", "doubts": ["Some of these results are doubtful; see the notes after them."], "reaction_energy_with_the_by_product_in_the_gas_eV": {"r²SCAN+rVV10": 3.9, "rev-vdW-DF2": 3.62, "optB88-vdW": 3.76, "HSE06-D3(BJ)": 3.88, "ωB97M-V": 3.97, "spread": "0.35 eV (9%)"}, "vibrations": "calculated", "log10_rate_per_molecule_per_second": {"r²SCAN+rVV10": [-19.3, -11.2, -6.1], "rev-vdW-DF2": [-16.7, -9.1, -4.4], "optB88-vdW": [-18.0, -10.2, -5.2], "HSE06-D3(BJ)": [-19.2, -11.1, -6.0], "ωB97M-V": [-20.0, -11.7, -6.5], "spread": [3.3, 2.6, 2.1]}, "notes_on_the_results": {"doubts": ["Its energy rises all the way to its products, with no transition state.", "The layer is crowded, in that its weakest molecule gains 0.3 eV less than a lone one in r²SCAN+rVV10. Any one molecule's loss can relieve that, so a fast loss may only thin the layer."]}}, "loss_by_H₂": {"equation": "CHO₂* + H₂ → HCOOH + H*", "doubts": ["Some of these results are doubtful; see the notes after them."], "reaction_energy_with_the_by_product_in_the_gas_eV": {"r²SCAN+rVV10": 1.04, "rev-vdW-DF2": 0.92, "optB88-vdW": 1.04, "HSE06-D3(BJ)": 0.92, "ωB97M-V": 1.03, "spread": "0.12 eV (12%)"}, "vibrations": "calculated", "log10_rate_per_molecule_per_second": {"r²SCAN+rVV10": [-15.4, -11.2, -8.5], "rev-vdW-DF2": [-14.9, -10.8, -8.2], "optB88-vdW": [-15.6, -11.4, -8.7], "HSE06-D3(BJ)": [-15.2, -11.1, -8.4], "ωB97M-V": [-17.4, -12.7, -9.8], "spread": [2.5, 1.9, 1.6]}, "notes_on_the_results": {"doubts": ["The layer is crowded, in that its weakest molecule gains 0.3 eV less than a lone one in r²SCAN+rVV10. Any one molecule's loss can relieve that, so a fast loss may only thin the layer."]}}}}, "precursor_on_a_full_layer": {"Mo(110)": {"note": "These take the layer as given, though r²SCAN+rVV10 doesn't show it to stay at 400 or 550 °C.", "cell": "1.54 nm², with 132 atoms in the slab and its layer, 2×2 k-points and a cutoff of 540 eV", "doubts": ["Some of these results are doubtful; see the notes after them."], "not_searched": ["The products of an attack at the O that anchors the inhibitor, with a ligand going to the face's Mo didn't keep their bonds as DFT relaxed them."], "whole_molecule": {"held_by": "the charge that it has traded with the surface, with no bond or hydrogen bond, going by distances", "shortest_distances_Å": {"its Mo to an inhibitor's H": 3.06}, "height_of_its_Mo_above_the_undisturbed_layer's_highest_heavy_atom_Å": 3.0, "bader_charge_of_the_bound_molecule_e": -0.42, "binding_energy_eV": {"r²SCAN+rVV10": -0.75, "rev-vdW-DF2": -0.64, "optB88-vdW": -0.79, "spread": "0.15 eV (20%)"}, "vibrations": "estimated", "desorption": {"log10_prefactor_per_second_at_400_C": 16.4, "log10_rate_constant_per_second": {"r²SCAN+rVV10": [10.5, 11.9, 12.7], "rev-vdW-DF2": [11.6, 12.7, "at once"], "optB88-vdW": [10.1, 11.6, 12.4], "spread": [1.5, 1.1, null]}}}, "other_reactions": [{"equation": "MoO₂Cl₂ → MoO₂Cl* + Cl*", "doubts": ["Some of these results are doubtful; see the notes after them."], "r²SCAN+rVV10": {"reaction_energy_eV": 0.04}, "notes_on_the_results": {"doubts": ["At 400 °C its product mostly falls back.", "Its product is a lower form that another search met, perhaps at another place, and no path to that form was searched.", "The search moved inhibitors by up to 2.6 Å across the face, and the energies include that. No barrier to those moves was calculated, so the layer may block more than this shows."]}}], "notes_on_the_results": {"doubts": ["The bound precursor is partly or wholly an ion, with no bond to the face or the layer. Such ions repel, so this binding holds only for about one to a cell, and doesn't show that they would fill the sites. No hybrid checked that transfer of charge, which semilocal functionals tend to overstate."]}}}, "precursor_on_a_layer_with_one_molecule_missing": {"Mo(110)": {"note": "These take the layer as given, though r²SCAN+rVV10 doesn't show it to stay at 400 or 550 °C.", "cell": "1.54 nm², with 128 atoms in the slab and its layer, 2×2 k-points and a cutoff of 540 eV", "not_searched": ["No further reaction was searched, since in the learned potential the precursor reacts freely with the face itself."], "whole_molecule": {"held_by": "bonding of its O to the face's Mo and bonding of its Mo to an inhibitor's O", "shortest_distances_Å": {"its Mo to an inhibitor's O": 2.27, "its O to the face's Mo": 1.9}, "height_of_its_Mo_above_the_undisturbed_layer's_highest_heavy_atom_Å": 0.9, "bader_charge_of_the_bound_molecule_e": -0.62, "binding_energy_eV": {"r²SCAN+rVV10": -2.23, "rev-vdW-DF2": -1.71, "optB88-vdW": -1.92, "spread": "0.52 eV (23%)"}, "vibrations": "estimated", "desorption": {"log10_prefactor_per_second_at_400_C": 18.2, "log10_rate_constant_per_second": {"r²SCAN+rVV10": [-2.3, 2.3, 5.2], "rev-vdW-DF2": [2.8, 6.2, 8.4], "optB88-vdW": [0.7, 4.6, 7.1], "spread": [5.1, 3.9, 3.2]}}}, "fastest_reaction_by_r²SCAN+rVV10_at_400_C": {"equation": "MoO₂Cl₂ → MoO₂Cl* + Cl*", "doubts": ["Some of these results are doubtful; see the notes after them."], "sort": "scission of its Mo–Cl bond", "lengths_at_its_top_Å": {"Mo–Cl, parting": 2.63}, "reaction_energy_eV": {"r²SCAN+rVV10": -1.4, "rev-vdW-DF2": -1.0, "optB88-vdW": -1.13, "spread": "0.40 eV (29%)"}, "vibrations": "from the clean face and estimated", "log10_prefactor_per_second_at_400_C": 13.2, "notes_on_the_results": {"doubts": ["By r²SCAN+rVV10 at 400 °C its product mostly falls back, so its rate rests on the assumed further step, and would be higher if that is quicker, as when its parts move apart on the metal or one of them desorbs."]}}}, "Si₃N₄": {"whole_molecule": {"held_by": "bonding of its Mo to an inhibitor's O, hydrogen bonding of its Cl to the face's H and hydrogen bonding of its O to the face's H", "shortest_distances_Å": {"its O to the face's H": 2.12, "its Cl to the face's H": 2.37, "its Mo to an inhibitor's O": 2.21}, "height_of_its_Mo_above_the_undisturbed_layer's_highest_heavy_atom_Å": -0.1, "bader_charge_of_the_bound_molecule_e": -0.11, "binding_energy_eV": {"r²SCAN+rVV10": -1.15, "rev-vdW-DF2": -0.9, "optB88-vdW": -1.09, "HSE06-D3(BJ)": -1.25, "ωB97M-V": -1.25, "spread": "0.35 eV (30%)"}, "vibrations": "estimated", "desorption": {"log10_prefactor_per_second_at_400_C": 16.9, "log10_rate_constant_per_second": {"r²SCAN+rVV10": [5.8, 8.3, 9.9], "rev-vdW-DF2": [8.3, 10.2, 11.4], "optB88-vdW": [6.4, 8.7, 10.2], "HSE06-D3(BJ)": [4.8, 7.5, 9.2], "ωB97M-V": [4.9, 7.6, 9.3], "spread": [3.5, 2.7, 2.2]}}}, "fastest_reaction_by_r²SCAN+rVV10_at_400_C": {"equation": "N–H* + MoO₂Cl₂ → N–MoO₂Cl* + HCl", "sort": "exchange of its Cl with the face's N–H", "lengths_at_its_top_Å": {"N–H, parting": 1.32, "Mo–Cl, parting": 3.03, "Mo–N, forming": 2.0}, "reaction_energy_with_the_by_product_in_the_gas_eV": {"r²SCAN+rVV10": -0.13, "rev-vdW-DF2": -0.11, "optB88-vdW": -0.24, "HSE06-D3(BJ)": -0.41, "ωB97M-V": -0.19, "spread": "0.30 eV (231%)"}, "desorption_barrier_of_the_by_product_eV": {"r²SCAN+rVV10": 0.46, "rev-vdW-DF2": 0.4, "optB88-vdW": 0.47, "HSE06-D3(BJ)": 0.44, "ωB97M-V": 0.43, "spread": "0.07 eV (15%)"}, "vibrations": "calculated and estimated", "log10_prefactor_per_second_at_400_C": 13.2}, "other_reactions": [{"equation": "[CHO₂]* + MoO₂Cl₂ → Cl* + [CHO₂]MoO₂Cl, where the inhibitor's group is in square brackets", "doubts": ["Some of these results are doubtful; see the notes after them."], "r²SCAN+rVV10": {"reaction_energy_with_the_by_product_in_the_gas_eV": 0.52}, "notes_on_the_results": {"doubts": ["Its saddle wasn't followed down to the reactants and the products."]}}]}}, "run_times": {"about": "Measured hours of all the calculations that this pair draws on, most of which other records share. A card is a GPU.", "programs": ["dft", "dft", "PET-MAD-S 1.6.0", "simple-dftd3 1.7"], "r²SCAN+rVV10": {"core_hours": 1615.67}, "rev-vdW-DF2": {"core_hours": 263.84}, "optB88-vdW": {"core_hours": 263.71}, "HSE06-D3(BJ)": {"core_hours": 34.2, "card_hours": 0.05}, "ωB97M-V": {"core_hours": 72.66, "card_hours": 0.11}, "searches, and other runs": {"core_hours": 540.26, "card_hours": 0.27}}}